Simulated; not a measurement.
{"formula": "Sr3ZnON2", "space_group": "P4/mmm", "property": "lattice thermal conductivity", "of": {"temperature_K": 600}, "method": {"name": "the phonons' Boltzmann equation with three-phonon, four-phonon and isotope scattering, and wave-like tunnelling between branches, on forces from r²SCAN", "program": "The DFT code, phono3py 4.13 and FourPhonon 1.3, with our own scripts for the force constants", "known_error": "In our test of r²SCAN near 300 K on 7 crystals with such strongly damped phonons, it was typically a factor of 1.4 from the measured value, and mostly too low."}, "notes": ["The crystal is taken as perfectly ordered, and any mixing of its elements on one kind of site, as in a solid solution, would usually lower the conductivity, and greatly if their masses differ widely.", "The conductivity is a mean over directions, for the perfect lattice as it is at 0 K, whether or not that survives to this temperature.", "The force constants were fitted to the forces in 98 randomly displaced supercells, with Born charges found by perturbation theory with r²SCAN.", "The strongest bonds set the cubic forces' share, which says little of a loosely held atom.", "The carriers' medians are weighted by the heat that each mode carries, and that of the free path needn't be the product of the other two. These medians follow whichever modes still carry the heat, so more scattering can raise them.", "Branches are counted from the lowest at each wavevector.", "The phonons' mesh has 1,575 wavevectors, and a listed mode's share of the heat is that of all its equivalent wavevectors together. The modes nearest Γ also stand for the longer waves that the mesh misses, so their shares, and those of the lowest frequencies, depend on the mesh. The four-phonon rates are sampled at random, so the lifetime and share of a mode that is scattered mostly that way can be far off.", "Tunnelling between branches is in the conductivity, and is left out of the shares of the heat and of the medians.", "An element's sites are numbered in the order in which the structure lists them.", "Wavevectors q are in the reciprocal axes of the conventional cell.", "The remaining notes are on the crystal's structure and ground state.", "The gap in r²SCAN is typically 20 to 30% too narrow, by our tests."], "caution": "Some of these results are doubtful; see the notes after them.", "values": {"conductivity_W_per_m_K": 2.7, "conductivity_by_axis_W_per_m_K": {"a": 2.7, "b": 2.7, "c": 2.7}, "isotopically_pure_conductivity_W_per_m_K": 2.7, "conductivity_in_100_nm_grains_W_per_m_K": 2.2, "conductivity_by_axis_within_one_100_nm_grain_W_per_m_K": {"a": 2.1, "b": 2.1, "c": 2.3}, "frequency_below_which_heat_is_carried_in_100_nm_grains_cm-1": {"50%": 88, "90%": 273}, "percent_of_heat_by_the_lowest_three_branches_in_100_nm_grains": 55, "lattice_thermal_diffusivity_mm2_per_s": 1.2, "isochoric_heat_capacity_MJ_per_m3_K": 2.17, "heat_carriers": {"median_free_path_nm": 10, "median_speed_km_per_s": 2.6, "median_lifetime_ps": 3.9, "percent_of_heat_capacity_that_carries_half_the_heat": 1.8}, "frequency_below_which_heat_is_carried_cm-1": {"50%": 72, "90%": 199}, "percent_of_heat_by_frequency_cm-1": {"0 to 50": 37, "50 to 100": 30, "100 to 150": 17, "150 to 200": 5, "200 to 250": 1, "250 to 300": 2, "300 to 350": 3, "over 350": 4}, "percent_of_heat_by_branch": {"1": 27, "2": 21, "3": 15, "4": 6, "5": 6, "6": 3, "7 to 21": 22}, "modes_that_carry_the_most_heat": [{"branch": 1, "at": "q = (1/15, 0, 0)", "equivalent_wavevectors": 4, "frequency_cm-1": 15, "speed_km_per_s": 2.6, "lifetime_ps": 82, "percent_of_heat": 3.7}, {"branch": 2, "at": "q = (1/15, 1/15, 0)", "equivalent_wavevectors": 4, "frequency_cm-1": 26, "speed_km_per_s": 3.0, "lifetime_ps": 66, "percent_of_heat": 3.4}, {"branch": 1, "at": "q = (1/15, 1/15, 1/7)", "equivalent_wavevectors": 8, "frequency_cm-1": 30, "speed_km_per_s": 3.0, "lifetime_ps": 35, "percent_of_heat": 3.1}, {"branch": 3, "at": "q = (1/15, 0, 0)", "equivalent_wavevectors": 4, "frequency_cm-1": 31, "speed_km_per_s": 5.2, "lifetime_ps": 17, "percent_of_heat": 3.0}, {"branch": 3, "at": "q = (1/15, 0, 1/7)", "equivalent_wavevectors": 8, "frequency_cm-1": 41, "speed_km_per_s": 5.2, "lifetime_ps": 9.8, "percent_of_heat": 2.9}, {"branch": 1, "at": "q = (0, 0, 1/7)", "equivalent_wavevectors": 2, "frequency_cm-1": 14, "speed_km_per_s": 2.5, "lifetime_ps": 85, "percent_of_heat": 1.6}, {"branch": 2, "at": "q = (0, 0, 1/7)", "equivalent_wavevectors": 2, "frequency_cm-1": 14, "speed_km_per_s": 2.5, "lifetime_ps": 85, "percent_of_heat": 1.6}, {"branch": 1, "at": "q = (1/15, 1/15, 0)", "equivalent_wavevectors": 4, "frequency_cm-1": 21, "speed_km_per_s": 2.6, "lifetime_ps": 39, "percent_of_heat": 1.4}], "heat_capacity_weighted_anharmonic_linewidth_percent_of_frequency": 7.1, "cubic_forces_at_classical_thermal_displacements_percent_of_harmonic": 27, "four_phonon_percent_of_heat_carrying_phonons_scattering": 19, "tunnelling_percent_of_conductivity": 12}, "structure": {"cell": {"a": 3.802, "c": 8.908}, "sites": [["Sr", "1a", 0, 0, 0], ["Sr", "2h", 0.5, 0.5, 0.2751], ["Zn", "1b", 0, 0, 0.5], ["O", "1c", 0.5, 0.5, 0], ["N", "2g", 0, 0, 0.2952]], "relaxed_in": "r²SCAN", "starting_structure": "a calculated one, made by putting other elements into a structure from the Materials Project or the Crystallography Open Database and relaxing it with the learned potential PET-OMat"}, "ground_state": {"method": "r²SCAN", "program": "dft", "energy_above_hull_meV_per_atom": 10, "magnetic_order": "none"}, "notes_on_the_results": {"notes": ["The conductivity would be 26% higher without four-phonon scattering, and 1% lower in the relaxation-time approximation.", "Our own correction for the longest sound waves, which phono3py's mesh samples poorly, gives 9% of the conductivity.", "The grains' walls are taken to scatter every phonon. The conductivity in grains includes 0.33 W/(m K) of tunnelling, which was calculated again with the walls' scattering added to the modes' widths. The values by axis within one grain include tunnelling.", "Tunnelling isn't calculated again for the mean values without four-phonon scattering and with one isotope of each element, but is held at 0.33 W/(m K).", "By the fitted force constants, the lowest optical mode at Γ is 87 cm⁻¹, moving the atoms mostly perpendicular to c, with 88% of its kinetic energy on Sr (88% on Sr2) and 12% on N; and the lowest mode of the waves that double the cell, at Z, is 39 cm⁻¹, moving the atoms mostly perpendicular to c, with 87% of its kinetic energy on Sr (49% on Sr2 and 38% on Sr1). Under 40 cm⁻¹ the fit can be off by tens of cm⁻¹, and can hide a weak instability. A mode can be low because its atoms are heavy, so these shares needn't show which atom is held most loosely.", "At 600 K its phonons are strongly damped. Heat then also shifts their frequencies, which is left out, and can change the value by a third or more.", "A separate calculation of its harmonic spectrum, by frozen waves, found no imaginary mode at its own wavevectors."]}, "run_times": {"this_property": ["Drawing of randomly displaced supercells: 1 s on 4 vCPUs (AMD EPYC).", "r²SCAN single point, 96 runs: from 10 s (21 atoms, 12 k-points) to 28 s (35 atoms, 12 k-points) on 4 vCPUs (AMD EPYC), summing to 28 min.", "r²SCAN single point, 6 runs: from 7 s (21 atoms, 45 k-points) to 15 s (35 atoms, 3×3×3 k-mesh) on 16 vCPUs (AMD EPYC), summing to 69 s.", "r²SCAN DFPT permittivity and Born charges with their ground state (7 atoms, 192 k-points, further k-points of its own for the field's response): 14 s on 16 vCPUs (AMD EPYC).", "phono3py and FourPhonon, phonon Boltzmann transport with three-phonon scattering and randomly sampled four-phonon processes, after a fit of force constants to given forces (7 atoms, 1,575 three-phonon q-points): 3.2 min on 16 vCPUs (AMD EPYC).", "Together these used 3.1 vCPU-hours."]}}